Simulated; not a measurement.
{"formula": "Fe2CoAl4", "space_group": "I4/mmm", "property": "relaxed structure and formation energy", "method": {"name": "r²SCAN", "program": "dft", "known_error": "On magnetic metals in our tests, it missed measured formation enthalpies by 0.08 eV per atom and volumes by 2% on average. Its competing phases and elements may have used any of our builds. Put on one zero, their energies agreed within 0.13 meV per atom in nine of ten, but about one magnetic run in fifty ended in another state."}, "notes": ["A learned potential took the relaxation's first steps, and DFT finished it. No distortion of lower symmetry was looked for, except any that an order of spins or orbitals brings, so the crystal may be unstable against one.", "The hull is built from a list of measured and predicted phases of these elements, in the same method. Most of those were relaxed by a learned potential and then loosely by DFT, which in a few left the potential's cell as it was.", "In our tests the cohesive energies of 22 transition metals missed by 0.4 eV per atom on average, and a compound carries its elements' errors in proportion.", "The states at the Fermi level are averaged over about 0.1 eV.", "The formation energy is relative to ferromagnetic bcc Fe, ferromagnetic fcc Co (lower in r²SCAN than its usual form) and fcc Al.", "Our list of phases has no other structure of this formula, so none was compared.", "r²SCAN puts the magnetic metals Cr, Fe and Co too low in energy beside many of their compounds, so one that has been made can seem unstable, most of all where that element is among its competing phases. In our tests, the formation energies of CoSb, Co₂P, Zr₂Co, HfCo₂, FeGe, FeSi and Cr₃Si lay about 0.1 to 0.2 eV per atom above measured ones, but those of Pt's alloys with Cr or Fe (CrPt₃, FePt, FePt₃ and Fe₃Pt) lay about as far below.", "r²SCAN can give a metal moments that are too large, or that the real one lacks, and can choose the wrong order."], "structure": {"cell": {"a": 5.859, "c": 5.498}, "sites": [["Fe", "4c", 0, 0.5, 0], ["Co", "2a", 0, 0, 0], ["Al", "8f", 0.25, 0.25, 0.25]], "relaxed_in": "r²SCAN", "before_relaxation": {"source": "a calculated one from the Alexandria database", "space_group": "I4/mmm", "cell": {"a": 5.676, "c": 5.703}, "sites": [["Fe", "4c", 0, 0.5, 0], ["Co", "2a", 0, 0, 0], ["Al", "8f", 0.25, 0.25, 0.25]]}}, "values": {"formation_energy_eV_per_atom": -0.211, "energy_above_hull_meV_per_atom": 122, "cohesive_energy_eV_per_atom": 4.27, "band_gap_eV": 0.0, "states_at_fermi_level_per_eV_per_atom": 0.47, "unenhanced_sommerfeld_coefficient_mJ_per_K2_per_mol_of_atoms": 1.12, "density_g_per_cm3": 4.9, "volume_Å3_per_atom": 13.48, "magnetic_order": "ferrimagnetic", "kind_of_order_is_decided_in_this_method": true, "net_moment_μB_per_formula_unit": 2.15, "dimensions_of_bonding": 3, "is_polar": false, "nearest_neighbours_Å": {"Co–Al": 2.49, "Fe–Al": 2.49}, "neighbours": {"Fe": "8 Al at 2.49 Å and 2 Fe at 2.75 Å", "Co": "8 Al at 2.49 Å [cube]", "Al": "4 Fe at 2.49 Å, 2 Co at 2.49 Å and 6 Al (2 at 2.75 and 4 at 2.93 Å)"}, "shortest_distances_of_other_pairs_Å": {"Fe–Co": 2.93}, "lowest_mixture_of_other_formulas": [{"formula": "Fe3Al4", "space_group": "C2/m", "share_of_atoms": 0.5, "formation_energy_eV_per_atom": -0.251, "structure_is_by_analogy": true}, {"formula": "CoAl", "space_group": "Pm-3m", "share_of_atoms": 0.286, "formation_energy_eV_per_atom": -0.537, "structure_is_from": "the Materials Project"}, {"formula": "FeAl2", "space_group": "I4/mmm", "share_of_atoms": 0.214, "formation_energy_eV_per_atom": -0.251, "structure_is_by_analogy": true}], "energy_above_that_mixture_meV_per_atom": 122}, "run_times": {"relaxation_and_ground_state": ["The learned potential PET-OMat, first guess at the structure, which DFT may not use (7 atoms): 9 s on 4 vCPUs (Intel Xeon).", "r²SCAN single point (7 atoms, 5×5×5 k-mesh, spin-polarised): 35 s on 4 vCPUs (Intel Xeon 6975P-C).", "r²SCAN relaxation, 3 runs: from 17 s (14 atoms, 200 k-points, spin-polarised, 6 steps) to 27 s (7 atoms, 8×8×8 k-mesh, 5 steps) on 4 vCPUs (Intel Xeon), summing to 66 s.", "r²SCAN relaxation, 3 runs (spin-polarised): from 7 s (14 atoms, 200 k-points, 6 steps) to 18 s (14 atoms, 240 k-points, 7 steps) on 16 vCPUs (AMD EPYC), summing to 39 s.", "r²SCAN single point, 15 runs: from 4 s to 27 s (both of those: 7 atoms, 7×7×7 k-mesh, spin-polarised, light settings) on 4 vCPUs, summing to 2.7 min.", "r²SCAN single point, 2 runs (14 atoms, 180 k-points, spin-polarised, light settings): 7 to 8 s each on 16 vCPUs (AMD EPYC).", "r²SCAN single point (14 atoms, 180 k-points, spin-polarised, light settings): 3 s on one H100 GPU.", "r²SCAN single point with band energies (7 atoms, 864 k-points, bands at 216 k-points, spin-polarised): 32 s on 4 vCPUs (Intel Xeon Platinum 8488C).", "Together these used 35 vCPU-minutes and 3 s of an H100."]}}